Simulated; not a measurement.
{"formula": "Cs2GeO3", "space_group": "P2_1/c", "property": "relaxed structure and formation energy", "method": {"name": "r²SCAN", "program": "dft", "known_error": "On oxides and halides in our tests, it missed measured formation enthalpies by 0.07 eV per atom and volumes by 1% on average. Its competing phases and elements may have used any of our builds. Put on one zero, their energies agreed within 0.13 meV per atom in nine of ten, but about one magnetic run in fifty ended in another state."}, "notes": ["A learned potential took the relaxation's first steps, and DFT finished it. No distortion of lower symmetry was looked for, except any that an order of spins or orbitals brings, so the crystal may be unstable against one.", "The hull is built from a list of measured and predicted phases of these elements, in the same method. Most of those were relaxed by a learned potential and then loosely by DFT, which in a few left the potential's cell as it was.", "A label such as Cs1 counts that element's sites, in the structure's order.", "The formation energy is relative to bcc Cs, diamond Ge and O₂ molecules.", "The gap in r²SCAN is typically 20 to 30% too narrow, by our tests."], "values": {"formation_energy_eV_per_atom": -1.891, "energy_above_hull_meV_per_atom": 0, "cohesive_energy_eV_per_atom": 4.19, "band_gap_eV": 3.81, "gap_is_direct": true, "least_direct_gap_eV": 3.81, "density_g_per_cm3": 4.66, "volume_Å3_per_atom": 22.94, "magnetic_order": "none", "dimensions_of_bonding": 3, "is_polar": false, "nearest_neighbours_Å": {"Ge–O": 1.73, "Cs–O": 2.9}, "neighbours": {"Cs1": "6 O at 3.00 to 3.36 Å", "Cs2 and Cs4": "6 O (5 at 2.90 to 3.26 and 1 at 3.68 to 3.77 Å) and 1 Ge at 3.63 to 3.66 Å [1 more O at 4.26 to 4.27 Å]", "Cs3": "8 O (6 at 2.95 to 3.25 and 2 at 3.72 to 3.79 Å) and 2 Ge at 3.60 and 3.65 Å [1 more O at 4.06 Å]", "Cs5": "7 O (6 at 2.94 to 3.14 and 1 at 3.67 Å) and 3 Ge (1 at 3.68, 1 at 3.71 and 1 at 3.78 Å)", "Cs6": "8 O (4 at 3.02 to 3.21 and 4 at 3.80 to 3.96 Å) and 1 Cs at 3.79 Å [1 more O at 4.36 Å]", "Ge1, Ge2 and Ge3": "4 O at 1.73 to 1.82 Å [GeO₄ tetrahedron, angles 104 to 118°]", "O1, O4 and O8": "1 Ge at 1.73 Å and 5 Cs (4 at 2.90 to 3.26 and 1 at 3.68 to 3.80 Å)", "O2 and O6": "1 Ge at 1.73 Å and 5 Cs at 3.01 to 3.25 Å", "O3": "2 Ge at 1.81 and 1.82 Å (130° apart) and 4 Cs (2 at 3.14 to 3.36 and 2 at 3.77 to 3.82 Å)", "O5": "1 Ge at 1.73 Å and 6 Cs (4 at 3.08 to 3.24 and 2 at 3.67 to 3.86 Å)", "O7 and O9": "2 Ge at 1.81 Å (131° apart) and 2 Cs at 2.95 to 3.14 Å"}, "shortest_distances_of_other_pairs_Å": {"Ge–Ge": 3.28, "Cs–Ge": 3.59, "Cs–Cs": 3.77}, "lowest_mixture_of_other_formulas": [{"formula": "Cs4Ge3O8", "space_group": "P-1", "share_of_atoms": 0.5, "formation_energy_eV_per_atom": -1.919, "structure_is_by_analogy": true}, {"formula": "Cs6Ge2O7", "space_group": "P2_1/c", "share_of_atoms": 0.5, "formation_energy_eV_per_atom": -1.828, "structure_is_from": "the Materials Project"}], "energy_above_that_mixture_meV_per_atom": -17}, "measured": ["Measured at an unlisted temperature: a = 6.963 Å, b = 14.031 Å, c = 17.428 Å and β = 107.88° (Zeitschrift für Naturforschung B 56, 1245, 2001; COD 7222597). The relaxed volume is 1.9% larger. In the measured cell, the relaxed fractional coordinates put every atom within 0.16 Å of its measured place.", "Measured: volume 22.51 Å³/atom (diffraction)."], "structure": {"cell": {"a": 6.987, "b": 14.222, "c": 17.476, "beta": 108.01}, "sites": [["Cs", "4e", -0.0051, 0.1087, 0.4158], ["Cs", "4e", 0.1112, 0.1224, 0.8634], ["Cs", "4e", 0.1261, 0.691, 0.3042], ["Cs", "4e", 0.2801, 0.5868, 0.5298], ["Cs", "4e", 0.3499, 0.5119, 0.7818], ["Cs", "4e", 0.4479, 0.6572, 0.9906], ["Ge", "4e", 0.1616, 0.1301, 0.6347], ["Ge", "4e", 0.2693, 0.151, 0.1036], ["Ge", "4e", 0.4547, 0.244, 0.2834], ["O", "4e", 0.068, 0.5962, 0.8566], ["O", "4e", 0.1062, 0.0622, 0.1109], ["O", "4e", 0.1202, 0.2423, 0.5825], ["O", "4e", 0.2744, 0.0551, 0.5837], ["O", "4e", 0.2978, 0.7296, 0.6644], ["O", "4e", 0.306, 0.1947, 0.3359], ["O", "4e", 0.3297, 0.15, 0.7354], ["O", "4e", 0.3978, 0.1357, 0.0346], ["O", "4e", 0.4573, 0.1692, 0.2002]], "relaxed_in": "r²SCAN", "before_relaxation": {"source": "a measured one from the Crystallography Open Database", "space_group": "P2_1/c", "cell": {"a": 6.963, "b": 14.031, "c": 17.428, "beta": 107.88}, "sites": [["Cs", "4e", 0.0036, 0.1146, 0.4156], ["Cs", "4e", 0.1195, 0.1164, 0.8633], ["Cs", "4e", 0.1258, 0.6944, 0.3056], ["Cs", "4e", 0.2783, 0.589, 0.5307], ["Cs", "4e", 0.3427, 0.5097, 0.7804], ["Cs", "4e", 0.4368, 0.6487, 0.9937], ["Ge", "4e", 0.1682, 0.1248, 0.6339], ["Ge", "4e", 0.2726, 0.1535, 0.1025], ["Ge", "4e", 0.4591, 0.2472, 0.2822], ["O", "4e", 0.0623, 0.5917, 0.8569], ["O", "4e", 0.1068, 0.0645, 0.1095], ["O", "4e", 0.1269, 0.2367, 0.5819], ["O", "4e", 0.2819, 0.0485, 0.5834], ["O", "4e", 0.2936, 0.7264, 0.6667], ["O", "4e", 0.3116, 0.1987, 0.3357], ["O", "4e", 0.3319, 0.1458, 0.734], ["O", "4e", 0.401, 0.1359, 0.0339], ["O", "4e", 0.4586, 0.1708, 0.1994]]}}, "notes_on_the_results": {"notes": ["Through its 4 O, each Ge shares corners with 2 Ge (Ge–O–Ge 130 to 131°). That count leaves out Cs.", "Learned potentials relaxed some other structures of this formula and put them higher, and DFT didn't calculate them. The nearest is in space group Cmcm, and is estimated to lie about 65 meV per atom higher.", "The relaxed crystal is itself among the listed phases, one from the Materials Project, and the Materials Project or the COD lists a sample in its space group.", "No moments survive from a start with parallel spins.", "The band gap is direct, at Γ."]}, "run_times": {"relaxation_and_ground_state": ["The learned potential PET-MAD, first guess at the structure, which DFT may not use (72 atoms): 18 s on 4 vCPUs (Intel Xeon).", "r²SCAN single point, 2 runs (72 atoms): 27 s (36 k-points) and 34 s (6 k-points, spin-polarised) on 16 vCPUs (AMD EPYC).", "r²SCAN relaxation (72 atoms, 6 k-points, 6 steps): 24 s on 16 vCPUs (AMD EPYC).", "r²SCAN single point with band energies (72 atoms, 6 k-points, bands at 72 k-points): 1.8 min on 16 vCPUs (AMD EPYC).", "r²SCAN single point with band energies (72 atoms, 6 k-points, bands at 7 k-points): 4 s on one H100 GPU.", "Together these used 53 vCPU-minutes and 4 s of an H100."]}}